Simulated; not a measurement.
{"material": "amorphous AlGaO₃ on GaAs", "family": "amorphous insulators on silicon, germanium and other cubic channels", "design": {"channel": "GaAs", "host": "Al", "guest": "Ga", "share": 0.5, "nitrogen": 0}, "what": "one periodic stack of amorphous AlGaO₃ and GaAs(001), with two interfaces", "formula": "Al31Ga79As40O105", "method": "A stack is periodic, with two abrupt interfaces on GaAs(001), and has no native oxide, interlayer, hydrogen or fixed charge. Both of the channel's faces end in Ga. The insulator has just enough extra anions to take the electrons of the faces' cut bonds. The insulator was melted and quenched between the faces by the learned potential PET-MAD, with every mass set to 25 u, under restraints that keep the channel whole, its back bonds free of anions, the anions apart and the film unpolarised. Then r²SCAN relaxed it for up to about eight steps at one k-point, with the channel's inner planes held, and lined up the two sides by the potentials at their atoms. The insulator's edges are medians over 6 cells of the glass alone, which PET-MAD quenched and r²SCAN relaxed. They are from PBE0 with 1/ε∞ of exact exchange, in one snapshot of PET-MAD's zero-point and 300 K vibrations. The channel's edges are HSE06's at r²SCAN's lattice, with the valence edge raised as spin–orbit coupling raises r²SCAN's. The code is our DFT code, but for the channel's lattice and spin–orbit shift and the glass's ε∞, which are VASP's.", "check_against_measurements": {"summary": "This method failed its check, against internal photoemission from one group on 12 channels and photoemission from seven groups on silicon. Between channels, a change in the insulator's conduction edge over the channel's valence edge was 0.68 eV off (root mean square), where 0.5 was allowed and predicting no change gives 0.70. A change of insulator was 0.69 eV off for electrons, against 0.64, and 0.87 for holes, against 0.92. Without silica, both were about twice as far off as predicting no change. Against internal photoemission, the conduction edges of insulators other than silica lay 0.5 eV too low on silicon, on average, and 0.5 eV too high on germanium. Barriers for holes were 0.7 eV too high on average, and Al₂O₃'s and HfO₂'s on silicon 0.9 to 2.3 eV too high. Nine of the alloy channels weren't compared, SiGe among them. The channel's gap, which the barrier for electrons subtracts, is unchecked, as are the density, the permittivity and the bonds.", "properties": {}}, "caveats": ["The potential feels no long-range field, and it sets where the ions near the interface end up, and so the interface's dipole. Melting eight pairs again in r²SCAN moved their mean barriers by up to 0.7 eV, and the standard errors leave that out.", "A stack has a gap if r²SCAN gives it over 0.3 eV at its one k-point. The others are averaged in, and the mean is unsound if they are the majority.", "By our own rule, a cell is partly crystallised if its cations' strongest Bragg peak is over half a perfect crystal's. Glassy ones have 0.15 to 0.4 of it, and some lie between.", "The hybrid's gaps of these glasses can miss those of real films by about 2 eV either way. Silica's is 9.9 eV against a measured 8.9 (Afanas'ev and Stesmans, 2000)."], "against_photoemission": "This very pair wasn't compared. In the check's Al₂O₃ on GaAs, the insulator's conduction edge over the channel's valence edge is 0.12 eV below one group's measured value, and the barrier for holes is 1.19 eV above what follows from that group's gap of the insulator. In the check's AlLaO₃ on GaAs, the insulator's conduction edge over the channel's valence edge is 0.48 eV above one group's measured value, and the barrier for holes is 0.13 eV below what follows from that group's gap of the insulator. This design may miss by another amount.", "this_stack": {"electron_barrier_ev": 0.571, "hole_barrier_ev": 4.025, "r2scan_gap_at_one_k_point_ev": 1.429}, "mean_of_all_stacks": {"electron_barrier_ev": 0.803, "hole_barrier_ev": 3.793, "percent_with_a_gap": 90.0}, "partly_crystallised": false, "strongest_bragg_peak_of_the_cations": 0.166, "mean_atom_of_the_channel_faces": {"bonds_to_insulator_anions": 2.125, "bonds_to_insulator_cations": 0.25, "bonds_along_the_face": 0.0, "share_with_under_four_bonds": 0.062}, "largest_force_left_ev_angstrom": 0.034, "quench_ps": 13.8, "structure_from_learned_potential": {"lattice_angstrom": [[11.336, 0.0, 0.0], [0.0, 11.336, 0.0], [0.0, 0.0, 32.048]], "sites_fractional": [["Ga", 0.0263, 0.0307, 0.4421], ["Ga", 0.261, 0.2108, 0.4369], ["Ga", 0.0071, 0.4867, 0.4558], ["Ga", 0.2925, 0.8012, 0.4346], ["Ga", 0.4794, 0.0474, 0.4492], ["Ga", 0.7783, 0.2856, 0.4421], ["Ga", 0.5125, 0.5545, 0.4435], ["Ga", 0.747, 0.7557, 0.4401], ["As", 0.1398, 0.3766, 0.404], ["As", 0.3849, 0.1186, 0.3865], ["As", 0.1227, 0.8811, 0.3981], ["As", 0.3835, 0.6453, 0.3932], ["As", 0.6247, 0.393, 0.4028], ["As", 0.8766, 0.1322, 0.4002], ["As", 0.6233, 0.8908, 0.4008], ["As", 0.8883, 0.6236, 0.4032], ["Ga", 0.0081, 0.2576, 0.3563], ["Ga", 0.2465, 0.9966, 0.3504], ["Ga", 0.9994, 0.748, 0.3546], ["Ga", 0.2529, 0.5016, 0.3552], ["Ga", 0.5095, 0.2612, 0.3531], ["Ga", 0.7517, 0.9998, 0.3553], ["Ga", 0.517, 0.7647, 0.3523], ["Ga", 0.7562, 0.5069, 0.3557], ["As", 0.125, 0.125, 0.3095], ["As", 0.375, 0.375, 0.3095], ["As", 0.125, 0.625, 0.3095], ["As", 0.375, 0.875, 0.3095], ["As", 0.625, 0.125, 0.3095], ["As", 0.875, 0.375, 0.3095], ["As", 0.625, 0.625, 0.3095], ["As", 0.875, 0.875, 0.3095], ["Ga", 0.0, 0.0, 0.2653], ["Ga", 0.25, 0.25, 0.2653], ["Ga", 0.0, 0.5, 0.2653], ["Ga", 0.25, 0.75, 0.2653], ["Ga", 0.5, 0.0, 0.2653], ["Ga", 0.75, 0.25, 0.2653], ["Ga", 0.5, 0.5, 0.2653], ["Ga", 0.75, 0.75, 0.2653], ["As", 0.125, 0.375, 0.2211], ["As", 0.375, 0.125, 0.2211], ["As", 0.125, 0.875, 0.2211], ["As", 0.375, 0.625, 0.2211], ["As", 0.625, 0.375, 0.2211], ["As", 0.875, 0.125, 0.2211], ["As", 0.625, 0.875, 0.2211], ["As", 0.875, 0.625, 0.2211], ["Ga", 0.0, 0.25, 0.1769], ["Ga", 0.25, 0.0, 0.1769], ["Ga", 0.0, 0.75, 0.1769], ["Ga", 0.25, 0.5, 0.1769], ["Ga", 0.5, 0.25, 0.1769], ["Ga", 0.75, 0.0, 0.1769], ["Ga", 0.5, 0.75, 0.1769], ["Ga", 0.75, 0.5, 0.1769], ["As", 0.125, 0.125, 0.1327], ["As", 0.375, 0.375, 0.1327], ["As", 0.125, 0.625, 0.1327], ["As", 0.375, 0.875, 0.1327], ["As", 0.625, 0.125, 0.1327], ["As", 0.875, 0.375, 0.1327], ["As", 0.625, 0.625, 0.1327], ["As", 0.875, 0.875, 0.1327], ["Ga", 0.0013, 0.9928, 0.0872], ["Ga", 0.2521, 0.2516, 0.0877], ["Ga", 0.0025, 0.4967, 0.0869], ["Ga", 0.2482, 0.7566, 0.0865], ["Ga", 0.5007, 0.9922, 0.0846], ["Ga", 0.7549, 0.2438, 0.0899], ["Ga", 0.4999, 0.5001, 0.0878], ["Ga", 0.7524, 0.7489, 0.0865], ["As", 0.1306, 0.3753, 0.0411], ["As", 0.3704, 0.128, 0.0418], ["As", 0.1358, 0.894, 0.0393], ["As", 0.37, 0.6218, 0.0435], ["As", 0.6393, 0.3759, 0.0474], ["As", 0.8653, 0.1108, 0.0442], ["As", 0.629, 0.862, 0.0388], ["As", 0.8716, 0.6152, 0.04], ["Ga", 0.9885, 0.2459, 0.006], ["Ga", 0.2227, 0.0898, 0.9839], ["Ga", 0.0351, 0.7259, 0.0113], ["Ga", 0.2269, 0.5306, 0.9943], ["Ga", 0.523, 0.2443, 0.0054], ["Ga", 0.7184, 0.0176, 0.9936], ["Ga", 0.4946, 0.732, 0.9954], ["Ga", 0.7873, 0.4485, 0.9959], ["Ga", 0.2803, 0.9987, 0.5981], ["O", 0.9661, 0.2537, 0.7264], ["Ga", 0.8942, 0.6937, 0.5238], ["Al", 0.5435, 0.6445, 0.661], ["O", 0.7093, 0.9646, 0.8523], ["Al", 0.901, 0.2975, 0.7731], ["O", 0.8032, 0.8409, 0.7708], ["Ga", 0.7839, 0.334, 0.9032], ["O", 0.2827, 0.2226, 0.9542], ["O", 0.6654, 0.2291, 0.8961], ["O", 0.5813, 0.8195, 0.7732], ["Ga", 0.0992, 0.0218, 0.8433], ["Al", 0.6096, 0.6803, 0.5245], ["Ga", 0.7929, 0.1305, 0.6023], ["O", 0.315, 0.5355, 0.8547], ["O", 0.3689, 0.4036, 0.7411], ["O", 0.2997, 0.0193, 0.5316], ["Ga", 0.6823, 0.929, 0.8], ["O", 0.1963, 0.2285, 0.7364], ["O", 0.7899, 0.4355, 0.6902], ["O", 0.0577, 0.8596, 0.6384], ["O", 0.396, 0.9052, 0.4637], ["Al", 0.2566, 0.5928, 0.5015], ["O", 0.7986, 0.6536, 0.7123], ["Ga", 0.9591, 0.884, 0.7688], ["O", 0.404, 0.6288, 0.7514], ["Al", 0.3569, 0.3472, 0.9376], ["O", 0.8899, 0.5509, 0.4986], ["O", 0.6224, 0.3409, 0.6323], ["O", 0.3904, 0.1865, 0.4737], ["O", 0.513, 0.3814, 0.8096], ["Ga", 0.6249, 0.9389, 0.6594], ["Ga", 0.5047, 0.4944, 0.7542], ["Ga", 0.3604, 0.1899, 0.5301], ["O", 0.2512, 0.7444, 0.4887], ["Ga", 0.1248, 0.3012, 0.8377], ["O", 0.4969, 0.4817, 0.8901], ["Ga", 0.913, 0.4979, 0.833], ["O", 0.3985, 0.5333, 0.4853], ["O", 0.6584, 0.5093, 0.773], ["O", 0.299, 0.8026, 0.8041], ["O", 0.8839, 0.3344, 0.9775], ["Ga", 0.3119, 0.1305, 0.9015], ["O", 0.7265, 0.2982, 0.4991], ["O", 0.7441, 0.7129, 0.55], ["Ga", 0.3281, 0.3362, 0.6026], ["Al", 0.6269, 0.4646, 0.5948], ["Ga", 0.8119, 0.5806, 0.6588], ["O", 0.7755, 0.0937, 0.5434], ["Al", 0.1091, 0.4764, 0.6405], ["O", 0.467, 0.0412, 0.9048], ["O", 0.7695, 0.4362, 0.5684], ["O", 0.3337, 0.8987, 0.7368], ["Al", 0.1337, 0.3711, 0.542], ["O", 0.6267, 0.66, 0.47], ["Al", 0.3896, 0.9117, 0.9269], ["O", 0.5359, 0.1738, 0.5473], ["O", 0.3038, 0.5961, 0.5538], ["O", 0.7724, 0.4271, 0.8517], ["O", 0.1619, 0.1007, 0.4625], ["O", 0.0606, 0.0732, 0.6956], ["O", 0.1482, 0.6359, 0.6288], ["O", 0.4556, 0.4492, 0.6038], ["O", 0.7574, 0.9203, 0.6929], ["O", 0.4089, 0.1357, 0.7439], ["O", 0.7913, 0.1634, 0.6874], ["O", 0.0957, 0.8586, 0.7326], ["O", 0.0218, 0.2319, 0.8011], ["Ga", 0.0169, 0.1688, 0.9122], ["O", 0.6644, 0.5866, 0.6298], ["Ga", 0.2828, 0.6792, 0.6014], ["Al", 0.9934, 0.7552, 0.8566], ["Ga", 0.794, 0.5128, 0.742], ["O", 0.9161, 0.8149, 0.897], ["O", 0.3466, 0.3054, 0.6607], ["Al", 0.4047, 0.3989, 0.8502], ["Al", 0.6131, 0.1015, 0.919], ["O", 0.9375, 0.296, 0.8952], ["O", 0.7515, 0.2796, 0.7818], ["O", 0.4491, 0.9721, 0.6043], ["O", 0.6335, 0.842, 0.6113], ["Al", 0.7253, 0.2995, 0.6729], ["O", 0.3439, 0.352, 0.5416], ["Al", 0.7719, 0.7906, 0.5961], ["Ga", 0.3493, 0.8591, 0.5186], ["O", 0.0627, 0.1412, 0.9674], ["O", 0.6593, 0.0553, 0.7598], ["O", 0.8725, 0.9037, 0.5767], ["Ga", 0.4255, 0.7837, 0.7665], ["Al", 0.8963, 0.396, 0.5971], ["Al", 0.1186, 0.9361, 0.6831], ["O", 0.28, 0.3213, 0.8174], ["Ga", 0.3282, 0.2624, 0.7679], ["O", 0.9129, 0.3557, 0.4665], ["O", 0.1214, 0.639, 0.9769], ["O", 0.7384, 0.0034, 0.9344], ["O", 0.9665, 0.0454, 0.878], ["Al", 0.6581, 0.1644, 0.514], ["O", 0.7209, 0.4567, 0.9414], ["Al", 0.4807, 0.8234, 0.593], ["Ga", 0.4272, 0.4893, 0.5441], ["O", 0.8417, 0.8238, 0.4874], ["Al", 0.0006, 0.9636, 0.6025], ["O", 0.1391, 0.4881, 0.4997], ["O", 0.1562, 0.0419, 0.7855], ["Al", 0.5693, 0.4787, 0.9385], ["Ga", 0.4943, 0.3718, 0.6696], ["Ga", 0.2618, 0.5367, 0.7405], ["Ga", 0.705, 0.7864, 0.7268], ["Al", 0.6718, 0.3825, 0.8107], ["Ga", 0.9639, 0.1952, 0.6709], ["Al", 0.5598, 0.1387, 0.7293], ["O", 0.9263, 0.0421, 0.7606], ["O", 0.9996, 0.0129, 0.5016], ["O", 0.0131, 0.7151, 0.5602], ["O", 0.9173, 0.6521, 0.829], ["O", 0.6483, 0.0831, 0.6215], ["O", 0.6033, 0.1293, 0.9758], ["Al", 0.5115, 0.1124, 0.5966], ["Ga", 0.3855, 0.6031, 0.9066], ["Al", 0.2591, 0.8065, 0.8577], ["O", 0.3783, 0.2837, 0.8877], ["Ga", 0.797, 0.0507, 0.7271], ["O", 0.1829, 0.4164, 0.5943], ["Ga", 0.8572, 0.9602, 0.5214], ["O", 0.932, 0.0822, 0.6253], ["Ga", 0.2032, 0.317, 0.6903], ["O", 0.2949, 0.491, 0.9421], ["O", 0.0706, 0.453, 0.8473], ["O", 0.5161, 0.0324, 0.688], ["Al", 0.2068, 0.8968, 0.7724], ["O", 0.9102, 0.4547, 0.7756], ["O", 0.1737, 0.2233, 0.5315], ["O", 0.1556, 0.175, 0.8751], ["O", 0.6241, 0.0793, 0.4713], ["O", 0.491, 0.3614, 0.9647], ["O", 0.4475, 0.8657, 0.9723], ["O", 0.5785, 0.5418, 0.5465], ["O", 0.5001, 0.788, 0.5387], ["O", 0.5894, 0.2767, 0.7065], ["O", 0.5129, 0.6209, 0.952], ["Ga", 0.8322, 0.9459, 0.8897], ["O", 0.9539, 0.5103, 0.6292], ["Al", 0.368, 0.0167, 0.704], ["O", 0.8662, 0.7189, 0.6312], ["O", 0.2628, 0.0003, 0.9384], ["O", 0.2373, 0.9572, 0.8625], ["Al", 0.1738, 0.5676, 0.8338], ["O", 0.365, 0.7707, 0.8964], ["O", 0.4336, 0.7007, 0.6256], ["Al", 0.0629, 0.1407, 0.7514], ["O", 0.8402, 0.2792, 0.6264], ["O", 0.1898, 0.4839, 0.6903], ["Al", 0.8446, 0.4028, 0.5171], ["O", 0.9749, 0.3651, 0.5509], ["O", 0.5794, 0.7737, 0.6886], ["O", 0.0786, 0.3105, 0.6533], ["O", 0.3574, 0.1688, 0.5945], ["O", 0.0406, 0.868, 0.8179], ["Al", 0.0175, 0.714, 0.6145], ["O", 0.1232, 0.0155, 0.5758], ["O", 0.1431, 0.7016, 0.8621], ["O", 0.1657, 0.5793, 0.7802], ["O", 0.302, 0.8302, 0.5782], ["O", 0.2627, 0.9858, 0.6625], ["Al", 0.142, 0.0748, 0.5212], ["O", 0.5192, 0.5186, 0.6926]]}, "structure_after_r2scan": {"lattice_angstrom": [[11.336, 0.0, 0.0], [0.0, 11.336, 0.0], [0.0, 0.0, 32.048]], "sites_fractional": [["Ga", 0.0175, 0.026, 0.4427], ["Ga", 0.2527, 0.206, 0.4387], ["Ga", 0.9945, 0.4803, 0.4562], ["Ga", 0.2827, 0.7941, 0.4351], ["Ga", 0.4723, 0.036, 0.4491], ["Ga", 0.7696, 0.2795, 0.4426], ["Ga", 0.5026, 0.5471, 0.4442], ["Ga", 0.7364, 0.7489, 0.4414], ["As", 0.1343, 0.3729, 0.4055], ["As", 0.3787, 0.1178, 0.3879], ["As", 0.1173, 0.879, 0.3984], ["As", 0.3771, 0.6412, 0.3937], ["As", 0.619, 0.3897, 0.4035], ["As", 0.8705, 0.1287, 0.4006], ["As", 0.6182, 0.886, 0.4015], ["As", 0.8819, 0.6212, 0.4045], ["Ga", 0.0051, 0.2548, 0.3565], ["Ga", 0.244, 0.994, 0.3508], ["Ga", 0.9958, 0.745, 0.3549], ["Ga", 0.2483, 0.4974, 0.3555], ["Ga", 0.5058, 0.2578, 0.3535], ["Ga", 0.7476, 0.9961, 0.3553], ["Ga", 0.5122, 0.7608, 0.3525], ["Ga", 0.7521, 0.5038, 0.356], ["As", 0.125, 0.125, 0.3095], ["As", 0.375, 0.375, 0.3095], ["As", 0.125, 0.625, 0.3095], ["As", 0.375, 0.875, 0.3095], ["As", 0.625, 0.125, 0.3095], ["As", 0.875, 0.375, 0.3095], ["As", 0.625, 0.625, 0.3095], ["As", 0.875, 0.875, 0.3095], ["Ga", 0.0, 0.0, 0.2653], ["Ga", 0.25, 0.25, 0.2653], ["Ga", 0.0, 0.5, 0.2653], ["Ga", 0.25, 0.75, 0.2653], ["Ga", 0.5, 0.0, 0.2653], ["Ga", 0.75, 0.25, 0.2653], ["Ga", 0.5, 0.5, 0.2653], ["Ga", 0.75, 0.75, 0.2653], ["As", 0.125, 0.375, 0.2211], ["As", 0.375, 0.125, 0.2211], ["As", 0.125, 0.875, 0.2211], ["As", 0.375, 0.625, 0.2211], ["As", 0.625, 0.375, 0.2211], ["As", 0.875, 0.125, 0.2211], ["As", 0.625, 0.875, 0.2211], ["As", 0.875, 0.625, 0.2211], ["Ga", 0.0, 0.25, 0.1769], ["Ga", 0.25, 0.0, 0.1769], ["Ga", 0.0, 0.75, 0.1769], ["Ga", 0.25, 0.5, 0.1769], ["Ga", 0.5, 0.25, 0.1769], ["Ga", 0.75, 0.0, 0.1769], ["Ga", 0.5, 0.75, 0.1769], ["Ga", 0.75, 0.5, 0.1769], ["As", 0.125, 0.125, 0.1327], ["As", 0.375, 0.375, 0.1327], ["As", 0.125, 0.625, 0.1327], ["As", 0.375, 0.875, 0.1327], ["As", 0.625, 0.125, 0.1327], ["As", 0.875, 0.375, 0.1327], ["As", 0.625, 0.625, 0.1327], ["As", 0.875, 0.875, 0.1327], ["Ga", 0.9986, 0.9958, 0.0875], ["Ga", 0.2517, 0.2515, 0.0882], ["Ga", 0.0006, 0.4981, 0.0869], ["Ga", 0.2472, 0.7577, 0.0867], ["Ga", 0.4989, 0.9935, 0.0851], ["Ga", 0.7524, 0.2459, 0.09], ["Ga", 0.4978, 0.5019, 0.0883], ["Ga", 0.7512, 0.7495, 0.0868], ["As", 0.1279, 0.3742, 0.042], ["As", 0.3669, 0.1254, 0.0424], ["As", 0.1328, 0.8973, 0.0395], ["As", 0.3664, 0.6216, 0.0441], ["As", 0.6352, 0.3781, 0.0476], ["As", 0.859, 0.1103, 0.0446], ["As", 0.6245, 0.8613, 0.0395], ["As", 0.8682, 0.6166, 0.0402], ["Ga", 0.9837, 0.2463, 0.0076], ["Ga", 0.2112, 0.0826, 0.9866], ["Ga", 0.0303, 0.7295, 0.0121], ["Ga", 0.2202, 0.5305, 0.9966], ["Ga", 0.5169, 0.2444, 0.0071], ["Ga", 0.7108, 0.0168, 0.9945], ["Ga", 0.4898, 0.7319, 0.996], ["Ga", 0.7824, 0.4501, 0.9963], ["Ga", 0.2649, 0.9899, 0.5987], ["O", 0.9484, 0.2439, 0.7284], ["Ga", 0.8783, 0.6862, 0.525], ["Al", 0.5259, 0.6345, 0.6621], ["O", 0.6961, 0.9561, 0.8529], ["Al", 0.8839, 0.2889, 0.7749], ["O", 0.7856, 0.8318, 0.7719], ["Ga", 0.7699, 0.3298, 0.9037], ["O", 0.272, 0.219, 0.9576], ["O", 0.6504, 0.226, 0.897], ["O", 0.563, 0.8102, 0.775], ["Ga", 0.0843, 0.0151, 0.8451], ["Al", 0.5952, 0.6723, 0.5254], ["Ga", 0.7778, 0.1211, 0.6036], ["O", 0.3005, 0.5299, 0.8565], ["O", 0.3513, 0.3947, 0.7431], ["O", 0.2851, 0.0104, 0.5333], ["Ga", 0.6645, 0.9196, 0.801], ["O", 0.1784, 0.2222, 0.7386], ["O", 0.7721, 0.426, 0.6914], ["O", 0.0404, 0.8513, 0.64], ["O", 0.3842, 0.8978, 0.4649], ["Al", 0.2435, 0.584, 0.502], ["O", 0.7814, 0.6442, 0.7136], ["Ga", 0.9415, 0.8742, 0.7698], ["O", 0.3863, 0.6198, 0.753], ["Al", 0.3446, 0.3446, 0.9406], ["O", 0.8743, 0.5436, 0.5001], ["O", 0.6074, 0.3317, 0.633], ["O", 0.3807, 0.1782, 0.4756], ["O", 0.4969, 0.3739, 0.8115], ["Ga", 0.6075, 0.93, 0.6605], ["Ga", 0.4877, 0.4856, 0.7548], ["Ga", 0.3488, 0.1807, 0.5313], ["O", 0.2387, 0.7358, 0.4892], ["Ga", 0.1088, 0.2932, 0.8394], ["O", 0.4854, 0.4778, 0.8913], ["Ga", 0.898, 0.4909, 0.8338], ["O", 0.3862, 0.5253, 0.4862], ["O", 0.6412, 0.4998, 0.7737], ["O", 0.2819, 0.7934, 0.8058], ["O", 0.8842, 0.3404, 0.9796], ["Ga", 0.2999, 0.131, 0.9052], ["O", 0.7135, 0.2909, 0.4997], ["O", 0.7285, 0.7039, 0.5517], ["Ga", 0.3117, 0.3269, 0.6033], ["Al", 0.6112, 0.4561, 0.5957], ["Ga", 0.7945, 0.5715, 0.6599], ["O", 0.7634, 0.0881, 0.545], ["Al", 0.0921, 0.4664, 0.6418], ["O", 0.4545, 0.0397, 0.9062], ["O", 0.7531, 0.4265, 0.5697], ["O", 0.3155, 0.8905, 0.7387], ["Al", 0.1166, 0.3635, 0.5431], ["O", 0.6151, 0.6536, 0.471], ["Al", 0.3775, 0.9087, 0.9275], ["O", 0.5238, 0.1646, 0.5492], ["O", 0.289, 0.5865, 0.5546], ["O", 0.7569, 0.4218, 0.8525], ["O", 0.1505, 0.0975, 0.4641], ["O", 0.0454, 0.0644, 0.6977], ["O", 0.1312, 0.6264, 0.6301], ["O", 0.4397, 0.4408, 0.6058], ["O", 0.7385, 0.9117, 0.6947], ["O", 0.3913, 0.1268, 0.7455], ["O", 0.7748, 0.1548, 0.6893], ["O", 0.0787, 0.8499, 0.7341], ["O", 0.0051, 0.2239, 0.803], ["Ga", 0.0035, 0.162, 0.9143], ["O", 0.6471, 0.5767, 0.6314], ["Ga", 0.2657, 0.6694, 0.602], ["Al", 0.978, 0.7479, 0.8574], ["Ga", 0.7771, 0.5032, 0.7429], ["O", 0.9015, 0.8085, 0.898], ["O", 0.3294, 0.2971, 0.6618], ["Al", 0.3901, 0.3944, 0.8522], ["Al", 0.6003, 0.0988, 0.9209], ["O", 0.9225, 0.2873, 0.8965], ["O", 0.7348, 0.2715, 0.784], ["O", 0.434, 0.9619, 0.6062], ["O", 0.6173, 0.831, 0.6132], ["Al", 0.7085, 0.2895, 0.6739], ["O", 0.3326, 0.3421, 0.5434], ["Al", 0.7566, 0.7828, 0.5973], ["Ga", 0.335, 0.8506, 0.5192], ["O", 0.0522, 0.137, 0.969], ["O", 0.6414, 0.0469, 0.7613], ["O", 0.856, 0.8965, 0.578], ["Ga", 0.4072, 0.7749, 0.7678], ["Al", 0.8794, 0.386, 0.5982], ["Al", 0.1023, 0.9271, 0.6845], ["O", 0.264, 0.3139, 0.8194], ["Ga", 0.3109, 0.2532, 0.7699], ["O", 0.902, 0.3491, 0.4678], ["O", 0.1196, 0.6425, 0.979], ["O", 0.7261, 0.0001, 0.9351], ["O", 0.9524, 0.0387, 0.8798], ["Al", 0.6455, 0.1574, 0.5153], ["O", 0.7113, 0.4511, 0.9423], ["Al", 0.464, 0.8133, 0.5942], ["Ga", 0.4128, 0.4804, 0.5446], ["O", 0.8272, 0.8165, 0.4893], ["Al", 0.9848, 0.9554, 0.6036], ["O", 0.1252, 0.4795, 0.5013], ["O", 0.1399, 0.0346, 0.7872], ["Al", 0.5596, 0.4758, 0.9396], ["Ga", 0.4781, 0.363, 0.6693], ["Ga", 0.2445, 0.5271, 0.7417], ["Ga", 0.6875, 0.7767, 0.7279], ["Al", 0.655, 0.3753, 0.8123], ["Ga", 0.9476, 0.1855, 0.6727], ["Al", 0.5418, 0.1292, 0.7303], ["O", 0.9092, 0.0325, 0.7622], ["O", 0.9869, 0.0061, 0.5024], ["O", 0.9965, 0.7085, 0.5617], ["O", 0.9009, 0.6451, 0.8301], ["O", 0.633, 0.0733, 0.6233], ["O", 0.5959, 0.1281, 0.9774], ["Al", 0.4967, 0.1018, 0.5978], ["Ga", 0.3755, 0.5987, 0.9084], ["Al", 0.243, 0.7962, 0.8596], ["O", 0.3632, 0.2822, 0.8903], ["Ga", 0.7795, 0.0419, 0.7288], ["O", 0.1663, 0.4068, 0.5957], ["Ga", 0.8438, 0.9542, 0.5221], ["O", 0.9152, 0.0717, 0.6276], ["Ga", 0.1875, 0.3074, 0.6917], ["O", 0.285, 0.4892, 0.9442], ["O", 0.055, 0.4453, 0.8489], ["O", 0.4987, 0.0212, 0.69], ["Al", 0.188, 0.8879, 0.7746], ["O", 0.8936, 0.4464, 0.7767], ["O", 0.1587, 0.2161, 0.5342], ["O", 0.1423, 0.1683, 0.8773], ["O", 0.613, 0.0659, 0.4743], ["O", 0.4809, 0.3595, 0.9663], ["O", 0.4418, 0.8644, 0.9721], ["O", 0.5629, 0.5344, 0.5481], ["O", 0.4854, 0.7793, 0.5401], ["O", 0.5715, 0.2665, 0.707], ["O", 0.504, 0.618, 0.953], ["Ga", 0.8174, 0.9399, 0.8908], ["O", 0.9368, 0.4991, 0.631], ["Al", 0.3502, 0.0076, 0.7055], ["O", 0.8502, 0.7099, 0.6326], ["O", 0.2518, 0.9975, 0.9398], ["O", 0.2178, 0.945, 0.8642], ["Al", 0.1593, 0.5588, 0.8355], ["O", 0.3507, 0.7651, 0.898], ["O", 0.4162, 0.6914, 0.627], ["Al", 0.046, 0.1323, 0.7531], ["O", 0.8238, 0.2695, 0.6277], ["O", 0.1718, 0.4745, 0.6919], ["Al", 0.8303, 0.3959, 0.5179], ["O", 0.9587, 0.3575, 0.5523], ["O", 0.5614, 0.762, 0.6906], ["O", 0.0616, 0.3013, 0.6555], ["O", 0.3434, 0.1588, 0.596], ["O", 0.0253, 0.8597, 0.8185], ["Al", 0.0015, 0.7062, 0.6158], ["O", 0.1075, 0.0086, 0.5775], ["O", 0.1262, 0.6922, 0.8635], ["O", 0.149, 0.569, 0.7818], ["O", 0.2863, 0.8208, 0.5793], ["O", 0.2461, 0.9762, 0.6641], ["Al", 0.1281, 0.0687, 0.5224], ["O", 0.5012, 0.5086, 0.6938]]}, "definitions": "The barrier for holes is the channel's valence edge less the insulator's, and that for electrons is the insulator's conduction edge less the channel's. By our own rule, the glass's valence edge passes over one filled level for every 20 anions, which in oxides usually puts it 0.2 to 0.7 eV under the highest, and with nitrogen can put it further. Its conduction edge passes over up to as many empty levels that are spread over fewer than ten atoms.", "run_times": ["r²SCAN and HSE06 on the channel's crystal in our DFT code (8 atoms): 46 s on 16 vCPUs (Intel Xeon).", "melt, quench and vibrations of the glass with PET-MAD, 6 runs (125 atoms): 2,563 to 3,198 s each on 4 vCPUs (AMD EPYC).", "r²SCAN relaxation of the glass in our DFT code, 6 runs (125 atoms): 83 to 258 s each on 16 vCPUs (AMD EPYC).", "levels of the glass in our DFT code, once with HSE06 and twice with dielectric-dependent PBE0, 6 runs (125 atoms): 264 to 330 s each on 16 vCPUs (AMD EPYC).", "melt and quench of the insulator on the channel with PET-MAD, 10 runs (255 atoms): 643 to 1,716 s each on 16 vCPUs (AMD EPYC, Intel Xeon).", "r²SCAN relaxation of the stack in our DFT code, 10 runs (255 atoms): 198 to 668 s each on 16 vCPUs (AMD EPYC, Intel Xeon)."]}